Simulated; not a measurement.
{"formula": "InI", "space_group": "Cmcm", "property": "the electronic and static permittivities, Born charges and optical vibrations at Γ", "method": {"name": "the dielectric response, starting from the crystal as relaxed in PBE", "program": "our DFT code", "run_in": "PBE", "as_run": ["Our DFT code calculated the response to a field and the vibrations at Γ by perturbation theory in PBE, for the relaxed crystal."], "by_quantity": ["birefringence: PBE, of the electrons alone, at long wavelengths; in size", "refractive index: PBE, of the electrons alone, at long wavelengths"], "in_general": "Perturbation theory gives the electronic permittivity and, except in most magnets, the Born charges. Where it can't take the ground state's functional, another stands in. Harmonic vibrations give the ions' part. Against measurements, r²SCAN's electronic permittivity was typically 5% off (HSE06's 2%), at worst 31% high or 66% low, and the top frequency 3%. Across 120 crystals, r²SCAN's static permittivity was typically 4% off below 20, and 21% above. Our DFT code gives the electrons' response and force constants. A repeat uses VASP. Our own scripts take slopes where runs give only forces or Berry phases, impose symmetry and sum rules, find the modes, and apply Gonze and Lee's formulas.", "caveats": ["In our tests r²SCAN's ε∞ was 7% above measurement in GaAs, but 29% in Cu₂O, whose band edge has d states."]}, "notes": ["Our DFT code calculated the response to a field and the vibrations at Γ by perturbation theory in PBE, for the relaxed crystal."], "caution": "Some of these results are doubtful; see the notes after them.", "values": {"electronic_permittivity": 8.34, "static_permittivity": 41.8, "refractive_index": 2.889, "birefringence": 0.15, "lowest_optical_vibration_at_Γ_in_cm⁻¹": 21, "highest_vibration_at_Γ_without_the_longitudinal_shift_in_cm⁻¹": 74, "highest_vibration_at_Γ_with_the_longitudinal_shift_in_cm⁻¹": 99}, "structure": {"cell": {"a": 4.872, "b": 13.048, "c": 4.93}, "sites": [["In", "4c", 0, 0.1059, 0.25], ["I", "4c", 0, 0.3563, 0.25]], "relaxed_in": "PBE", "starting_structure": "a measured one from the Crystallography Open Database"}, "notes_on_the_results": {"notes": ["Electronic permittivity ε∞, with the ions held: 7.96 along a, 8.24 along b and 8.83 along c, with a mean of 8.34. Well below the gap and above the vibrations, the mean gives a refractive index of 2.889, and the birefringence is 0.150. In PBE, whose gaps are usually too narrow, the least direct gap is only 1.38 eV, so the index and the figures that follow from it may be too large. In our tests r²SCAN's ε∞ was 7% above measurement in GaAs, but 29% in Cu₂O, whose band edge has d states.", "Born charges in e, as means over directions: In +2.37, I −2.37.", "Static permittivity, with the ions free and the cell held: 42.6 along a, 27.6 along b and 55.2 along c, with a mean of 41.8. Of the 33.5 that the ions add to the mean, 15.5 comes from the vibration at 36 cm⁻¹ (kinetic energy 53% In and 47% I), 11.6 from that at 41 cm⁻¹ (53% In and 47% I) and 6.46 from that at 54 cm⁻¹ (53% In and 47% I). The polar vibrations' mean frequency, weighted by what each adds and taken over inverse squares, is 40 cm⁻¹.", "Optical vibrations at Γ, without the longitudinal shift, in cm⁻¹: 21, 32, 36*, 41*, 47, 54, 54*, 55, 74. Those marked * are infrared-active. The lowest one's kinetic energy is 94% In, and the highest one's 51% I and 49% In. With the field that a long polar wave brings, the highest frequency in any direction is 99 cm⁻¹."], "on_the_method": {"caveats": ["In PBE, whose gaps are usually too narrow, the least direct gap is only 1.38 eV, so the index and the figures that follow from it may be too large."]}}, "run_times": {"this_calculation": ["Our DFT code, PBE DFPT Γ-point phonons, permittivity and Born charges with their ground state (4 atoms, 160 k-points, 10×10×10 k-mesh for the field's response in a reduced basis): 3.7 min on 4 vCPUs (Intel Xeon)."]}}